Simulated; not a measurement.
{"formula": "SrCaNF", "space_group": "R3m", "property": "band gap", "method": {"name": "HSE06, without phonons or spin–orbit coupling, but for the values that name the coupling", "program": "dft", "known_error": "In our tests on 150 semiconductors to which it gave 1 to 4 eV, HSE06 missed the measured gap by 0.3 eV on average, and was up to about 1 eV too narrow in ionic ones."}, "notes": ["HSE06's band edges were sought on its k-mesh, at points where the ground state's bands lie at or near their edges, and where its own levels pointed to a narrower gap. So a place that symmetry doesn't fix is usually taken from those bands, and is only rough.", "Coordinates of k are in the reciprocal axes of the conventional cell."], "values": {"band_gap_eV": 2.73, "gap_type": "indirect", "valence_top_at": "near k = (0.29, 0, 0.5)", "conduction_bottom_at": "Γ", "least_direct_gap_eV": 2.79, "least_direct_gap_at": "Γ", "band_gap_with_spin_orbit_eV": 2.73}, "structure": {"cell": {"a": 3.575, "c": 18.539}, "sites": [["Sr", "3a", 0, 0, 0], ["Ca", "3a", 0, 0, 0.1896], ["N", "3a", 0, 0, 0.5899], ["F", "3a", 0, 0, 0.7687]], "relaxed_in": "r²SCAN", "starting_structure": "a calculated one from the Alexandria database"}, "ground_state": {"method": "r²SCAN", "program": "dft", "energy_above_hull_meV_per_atom": 72, "band_gap_eV": 2.1, "magnetic_order": "none"}, "notes_on_the_results": {"notes": ["Spin–orbit coupling doesn't change the gap in r²SCAN on this structure, and so is taken not to change HSE06's."]}, "run_times": {"this_property": ["HSE06 single point with band energies (4 atoms, 196 k-points, bands at 4 k-points): 13 s on 16 vCPUs (AMD EPYC).", "r²SCAN+SOC single point with band energies (4 atoms, 196 k-points, with a search for the band edges over many further k-points): 18 s on 4 vCPUs (AMD EPYC).", "Together these used 4.7 vCPU-minutes.", "Of these, the runs added for a study of the band edges with spin–orbit coupling (methods run: r²SCAN+SOC) used 72 vCPU-seconds.", "A calculation may also rest on runs that weren't added for it."]}}